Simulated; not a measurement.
{"formula": "Mg2ZrZn4", "space_group": "Immm", "property": "electric field gradients and quadrupole couplings", "method": {"name": "r²SCAN", "program": "dft", "known_error": "In our tests on 74 crystals, 83 quadrupole couplings of various elements lay typically 10% from the measured ones, and within 25% four times in five, though small ones can be far off."}, "notes": ["The gradients are for atoms at rest. Vzz is the tensor's principal value of largest size. A coupling is the size of eQVzz/h, for the isotope's tabulated quadrupole moment Q (Stone, IAEA, INDC(NDS)-0833, 2021). A site's number counts its element's sites in the structure's order."], "caution": "Some of these results are doubtful; see the notes after them.", "values": {"sites": {"Mg": {"Vzz_1e21_V_per_m2": -0.3, "asymmetry": 0.92, "isotope": "25Mg", "quadrupole_coupling_size_MHz": 1.42, "highest_NQR_line_MHz": 0.381}, "Zr": {"Vzz_1e21_V_per_m2": -9.98, "asymmetry": 0.2, "isotope": "91Zr", "quadrupole_coupling_size_MHz": 42.5, "highest_NQR_line_MHz": 12.6}, "Zn1": {"Vzz_1e21_V_per_m2": 5.02, "asymmetry": 0.25, "Vzz_axis": "along a", "isotope": "67Zn", "quadrupole_coupling_size_MHz": 14.8, "highest_NQR_line_MHz": 4.39}, "Zn2": {"Vzz_1e21_V_per_m2": -4.97, "asymmetry": 0.7, "Vzz_axis": "along b", "isotope": "67Zn", "quadrupole_coupling_size_MHz": 14.7, "highest_NQR_line_MHz": 4.07}}}, "structure": {"cell": {"a": 3.161, "b": 4.325, "c": 17.825}, "sites": [["Mg", "4i", 0, 0, 0.3001], ["Zr", "2b", 0, 0.5, 0.5], ["Zn", "4i", 0, 0, 0.1405], ["Zn", "4j", 0.5, 0, 0.4309]], "relaxed_in": "r²SCAN", "starting_structure": "a calculated one from the Alexandria database"}, "ground_state": {"method": "r²SCAN", "program": "dft", "energy_above_hull_meV_per_atom": 56, "magnetic_order": "none"}, "notes_on_the_results": {"notes": ["At Mg and Zr, a coarser mesh of k-points may change the gradient by up to a quarter, or by 0.04 × 10²¹ V/m² where it is small.", "Where the asymmetry is near 1, Vzz's sign and axis say little."]}, "run_times": {"this_property": ["r²SCAN single point with electric field gradients, 2 runs (7 atoms): 11 s (1,600 k-points) and 21 s (3,840 k-points) on 16 vCPUs (AMD EPYC)."]}}